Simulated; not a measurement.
{"formula": "V2Ru2SbAs", "space_group": "Pm", "property": "Bader charges", "method": {"name": "r²SCAN, with Bader's analysis of the density", "program": "our DFT code", "known_error": "In our tests on over 100 crystals, our DFT code's and VASP's mean charges of an element differed by 0.01 e in the median, and by about 0.3 e at most, in perchlorates, where our DFT code's match a calculation with all the electrons."}, "notes": ["Sites are numbered by element in the order of the structure's list, and are given only where an element's atoms differ by 0.05 e or more.", "A Bader charge is not an oxidation state: in a salt it's usually smaller, and in an alloy it also counts how the atoms share the space.", "Our own script averages the atoms' charges, and gives any maximum of the density on a bond between two like atoms of a non-metal or metalloid to those atoms.", "The values leave out spin–orbit coupling."], "caution": "The crystal's structure or ground state is in some doubt; see the notes after the results.", "structure": {"cell": {"a": 10.185, "b": 4.15, "c": 10.217, "beta": 109.51}, "sites": [["V", "1a", 0, 0, 0], ["V", "1a", 0.242, 0, 0.7532], ["V", "1a", 0.4926, 0, 0.5073], ["V", "1a", 0.7467, 0, 0.2662], ["V", "1b", 0.1206, 0.5, 0.3916], ["V", "1b", 0.3717, 0.5, 0.1315], ["V", "1b", 0.6155, 0.5, 0.877], ["V", "1b", 0.8737, 0.5, 0.6303], ["Ru", "1a", 0.0005, 0, 0.7535], ["Ru", "1a", 0.2406, 0, 0.512], ["Ru", "1a", 0.5038, 0, 0.2649], ["Ru", "1a", 0.7448, 0, 0.0053], ["Ru", "1b", 0.1241, 0.5, 0.1209], ["Ru", "1b", 0.3632, 0.5, 0.8738], ["Ru", "1b", 0.6103, 0.5, 0.6243], ["Ru", "1b", 0.8724, 0.5, 0.393], ["Sb", "1a", 0.2458, 0, 0.2593], ["Sb", "1a", 0.4936, 0, 0.0074], ["Sb", "1a", 0.7453, 0, 0.7536], ["Sb", "1b", 0.8743, 0.5, 0.1364], ["As", "1a", 0.9943, 0, 0.5075], ["As", "1b", 0.1194, 0.5, 0.8762], ["As", "1b", 0.3671, 0.5, 0.6304], ["As", "1b", 0.6212, 0.5, 0.3842]], "relaxed_in": "r²SCAN", "starting_structure": "a calculated one from the Open Quantum Materials Database"}, "values": {"mean_charges_e": {"V": 1.15, "Ru": -0.91, "Sb": -0.04, "As": -0.44}, "charges_of_unlike_sites_e": {"Ru1": -0.82, "Ru2": -0.82, "Ru3": -0.9, "Ru4": -1.11, "Ru5": -0.99, "Ru6": -0.91, "Ru7": -0.9, "Ru8": -0.81}, "mean_basin_volumes_Å3": {"V": 11.1, "Ru": 19.1, "Sb": 22.0, "As": 19.2}}, "ground_state": {"method": "r²SCAN", "program": "our DFT code", "energy_above_hull_meV_per_atom": 42, "magnetic_order": "none"}, "notes_on_the_results": {"notes": ["The remaining notes are on the crystal's structure and ground state.", "In r²SCAN, a gap as narrow as this crystal's is often half the real one, or less."]}, "run_times": {"this_property": ["Our DFT code, r²SCAN single point with Bader charges (24 atoms, 100 k-points): 1.9 min on 16 vCPUs (Intel Xeon)."]}}